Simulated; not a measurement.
{"formula": "NaSbP2S6", "space_group": "P2_1", "property": "Seebeck coefficient against doping and temperature", "of": {"carriers": "holes"}, "method": {"name": "Boltzmann equation at a constant relaxation time, on HSE06's bands with spin–orbit coupling, as our own script fitted them to its levels and r²SCAN's", "program": "The DFT code and BoltzTraP2 26.3.1", "known_error": "In our only tests with gaps over 1 eV in r²SCAN, on three oxides and TiCoSb, whose gaps reach 2.2 eV, it fell short of all 14 measured coefficients, typically by a third. Our checks add no k-points between the lines that a note describes, so a value can occasionally be off by several times what they show, above all where many bands cross near an edge, as in a supercell."}, "notes": ["Each mass is that of one parabolic band with as many holes and the same conductivity or Seebeck coefficient.", "The values without an axis are for grains of all orientations side by side. In so low a symmetry the axes are the conductivity's principal ones, which are found anew at each doping and temperature.", "While one sign of carrier conducts, the coefficient depends on how the relaxation time changes with energy, and not on its length. The second set of values has scattering in proportion to the density of states, which in doped crystals missed measurements by more, nearly always falling short, and sometimes had the wrong sign.", "Doping only moves the Fermi level in the static crystal's bands, which is crude at 10²¹ per cm³. Phonon drag and polarons are left out, and whether the crystal can be so doped or so heated isn't calculated.", "The remaining notes are on the crystal's structure and ground state.", "The gap in r²SCAN is typically 20 to 30% too narrow, by our tests.", "With spin–orbit coupling a gap in r²SCAN is usually too narrow, so it needn't be nearer the real one than the gap without."], "caution": "Some of these results are doubtful; see the notes after them.", "structure": {"cell": {"a": 6.549, "b": 7.71, "c": 9.41, "beta": 92.62}, "sites": [["Na", "2a", 0.1883, 0, 0.0081], ["Sb", "2a", 0.3212, 0.7017, 0.4801], ["P", "2a", 0.1911, 0.2905, 0.3151], ["P", "2a", 0.3149, 0.5007, 0.1788], ["S", "2a", 0.0685, 0.7016, 0.7748], ["S", "2a", 0.1027, 0.6887, 0.1935], ["S", "2a", 0.159, 0.4057, 0.5131], ["S", "2a", 0.3765, 0.3974, -0.0047], ["S", "2a", 0.4083, 0.0976, 0.3245], ["S", "2a", 0.4341, 0.0771, 0.6943]], "relaxed_in": "r²SCAN", "starting_structure": "a calculated one from the Materials Project"}, "values": {"net_doping_per_cm3": [1e+18, 1e+19, 1e+20, 1e+21], "seebeck_coefficient_microvolt_per_K": {"300 K": [603, 406, 221, 96], "600 K": [723, 525, 330, 152], "900 K": [779, 581, 384, 194]}, "seebeck_coefficient_with_scattering_by_density_of_states_microvolt_per_K": {"300 K": [532, 335, 143, -10], "600 K": [635, 437, 241, 64], "900 K": [700, 502, 305, 119]}, "seebeck_coefficient_by_axis_microvolt_per_K": {"best conducting": {"300 K": [576, 379, 190, 80], "600 K": [691, 493, 298, 127], "900 K": [756, 558, 361, 210]}, "second": {"300 K": [631, 434, 246, 124], "600 K": [736, 537, 341, 174], "900 K": [800, 602, 404, null]}, "third": {"300 K": [636, 440, 257, 86], "600 K": [754, 556, 360, 155], "900 K": [783, 585, 387, 183]}}, "conductivity_over_relaxation_time_1e18_per_ohm_m_s": {"300 K": [0.014, 0.14, 1.3, 8.8], "600 K": [0.0082, 0.082, 0.79, 6.2], "900 K": [0.0056, 0.056, 0.55, 4.8]}, "conductivity_over_relaxation_time_by_axis_1e18_per_ohm_m_s": {"best conducting": {"300 K": [0.022, 0.22, 2.0, 9.8], "600 K": [0.01, 0.1, 0.95, 6.5], "900 K": [0.006, 0.06, 0.59, 5.1]}, "second": {"300 K": [0.011, 0.11, 1.1, 8.5], "600 K": [0.0074, 0.074, 0.72, 6.3], "900 K": [0.0056, 0.056, 0.55, 4.7]}, "third": {"300 K": [0.0092, 0.092, 0.92, 8.2], "600 K": [0.0072, 0.072, 0.71, 5.9], "900 K": [0.0053, 0.053, 0.52, 4.6]}}, "fermi_level_below_the_valence_band_top_eV": {"300 K": [-0.12, -0.06, 0.01, 0.1], "600 K": [-0.31, -0.19, -0.07, 0.07], "900 K": [-0.54, -0.36, -0.18, 0.01]}, "conductivity_mass_in_electron_masses": {"300 K": [2.0, 2.0, 2.1, 3.2], "600 K": [3.4, 3.4, 3.5, 4.5], "900 K": [5.0, 5.0, 5.1, 5.9]}, "seebeck_mass_in_electron_masses": {"300 K": [2.3, 2.4, 2.5, 3.4], "600 K": [3.0, 3.0, 3.0, 3.1], "900 K": [3.0, 3.0, 3.0, 3.0]}, "highest_power_factor_over_relaxation_time_1e10_W_per_m_K2_s": {"300 K": 8.7, "600 K": 15, "900 K": 18}, "doping_at_that_power_factor_per_cm3": {"300 K": 6e+20, "600 K": 7e+20, "900 K": 1e+21}, "seebeck_coefficient_at_that_power_factor_microvolt_per_K": {"300 K": 120, "600 K": 177, "900 K": 194}, "gap_of_these_bands_eV": 2.91}, "ground_state": {"method": "r²SCAN", "program": "dft", "energy_above_hull_meV_per_atom": 5, "magnetic_order": "none"}, "notes_on_the_results": {"notes": ["The bands are r²SCAN's, corrected by a fit to HSE06's own levels at 36 k-points. Near the edges the fit misses a point that is left out of it by about 5 meV, on average.", "The bands have a gap of 2.91 eV.", "Within 0.3 eV of their top, the valence bands have maxima at the zone-boundary point k = (0.5, 0, 0) (one valley), at a point near k = (0, 0.42, 0) (2 valleys, 0.08 eV lower), at the zone-boundary point k = (0, 0.5, 0) (one valley, in one spin–orbit branch, 0.11 eV lower), at the zone-boundary point k = (0.5, 0.5, −0.5) (one valley, shared by 2 bands, 0.12 eV lower) and further off at other points. Here k is in the reciprocal axes of the conventional cell. Valleys with a barrier of under 15 meV between them count as one. Where the coupling parts the spins, a valley that is named for a point may lie beside it. Where two bands cross, the interpolation can make the crossing look like a valley.", "The sums count the calculated bands' states within 1.2 eV of the band edges, with BoltzTraP2's limit on the Fermi function's argument (fd._FD_XMAX) set to 60. For the second set, our script finds the mean squared velocity at each energy in bins of 0.005 meV, on up to eight randomly shifted k-meshes.", "BoltzTraP2 interpolated the bands from 780 k-points that symmetry leaves distinct, and misses further points near the edges by about 1 meV. The crystal's lattice planes lie up to 9.4 Å apart, so each k-point near a band edge was put on a line of 16 across the zone, at right angles to those planes. As a check, the sums were repeated with lines of half as many, and with a Fourier series that is smoother from one line to the next, each time with other random shifts. That changes the given tables of Seebeck coefficients and conductivities by 5% or less, with a coefficient's size taken as at least 86 μV/K and at most 500. Any that it changes by over 5%, or doesn't give, is null, as is an axis's coefficient wherever its conductivity is. So is any mass or power factor that rests on one, or itself changes by over 10%, or whose best doping isn't settled.", "The highest power factor is sought among the dopings of 10¹⁷ to 10²¹ per cm³ that give the coefficient the carriers' own sign, and leave the Fermi level within 0.5 eV of the gap. At 900 K it is still rising at one of those limits.", "The remaining notes are on the crystal's structure and ground state.", "The crystal lies 5 meV per atom above another structure of this formula, one from the Materials Project in space group P2_1/c."]}, "run_times": {"this_property": ["r²SCAN+SOC single point with band energies, 7 runs (20 atoms, 24 k-points): from 15 s (bands at 5 k-points) to 2.5 min (bands at 80 k-points) on 16 vCPUs, summing to 7.2 min.", "Gaussian-process model of a hybrid's correction to the bands, 3 runs: 1 to 3 s each on 4 vCPUs (AMD EPYC), summing to 6 s.", "HSE06+SOC single point with band energies, 3 runs (20 atoms, 12 k-points, light settings): from 3.1 min to 4.5 min (both of those: bands at 9 k-points) on 32 vCPUs (Intel Xeon), summing to 12 min.", "r²SCAN+SOC single point with band energies, 6 runs (20 atoms, 24 k-points): from 2.2 min (bands at 102 k-points) to 5.7 min (bands at 103 k-points) on 16 vCPUs (Intel Xeon), summing to 20 min.", "BoltzTraP2, band interpolation and Boltzmann transport, 3 runs (20 atoms, 34 bands): from 37 s (396 irreducible k-points) to 48 s (780 irreducible k-points) on 4 vCPUs (Intel Xeon), summing to 2.1 min.", "BoltzTraP2, band interpolation and search for valleys (20 atoms, 34 bands, 173 irreducible k-points): 6 s on 4 vCPUs (Intel Xeon).", "Together these used 14 vCPU-hours."]}}